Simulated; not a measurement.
{"formula": "Cs3La2ScSe6", "space_group": "C2/m", "property": "orbital make-up of the electronic states", "method": {"name": "r²SCAN+rVV10, with Löwdin's projections of the states", "program": "our DFT code", "known_error": "In our tests on 61 crystals, our DFT code and VASP agreed within 0.05 eV on a centre and 1 point on a share nine times in ten, but another choice of orbitals often changes a share by 10 to 60% of itself, and typically moves a centre by 0.1 eV, or by 0.3 for an early metal's d and 0.7 for a metal's p."}, "notes": ["Our DFT code projects the states on free atoms' orbitals, made orthogonal by Löwdin's method, and our own script averages over energy, so counts and shares are approximate.", "A shell's centre is the mean energy of the middle 80% of its filled states, over all its element's atoms, and its marks are the means around their 10% and 90% points. Its count includes its share of the bonds, so a formally empty shell has one too.", "Energies are from the valence-band top, and states are counted down to −12 eV, or −17 for Cs 5p, La 5d, Sc 3d and Se 4p. A shell may have gaps between its marks, so its centre is a mean and needn't be a level. Weight in a distant band can pull a mark far out, and the centre too.", "The shares of the highest filled and the lowest empty state are means over any states that are degenerate with them. Those within 0.3 eV can differ, since a flatter band nearby can outweigh that state.", "The rest of the states lies in shells that aren't named, such as most elements' outer s, or in no orbital, as between the atoms. Most metals' empty p shells aren't projected on, so their neighbours' counts and shares take in part of that weight.", "The empty d shell of Cs isn't projected on, so the other atoms' shares take in part of that weight.", "The d shells of La and Sc are wide enough to take in part of the neighbours' states, so their weight in the filled states can be too high.", "The f shell of La is empty in the free atom, so its count is mixed in from other states, and its weight in the filled states depends much on the projection.", "These states are calculated without spin–orbit coupling, which would split Cs 5p and Se 4p.", "The remaining notes are on the crystal's structure and ground state.", "The gap in r²SCAN+rVV10 is typically 20 to 30% too narrow, by our tests."], "values": {"filled_shells": {"Cs 5p": {"electrons_per_atom": 6.0, "centre_eV": -8.13, "lower_mark_eV": -8.6, "upper_mark_eV": -7.9}, "La 5d": {"electrons_per_atom": 1.7, "centre_eV": null, "lower_mark_eV": null, "upper_mark_eV": -0.8}, "La 4f": {"electrons_per_atom": 0.2, "centre_eV": -0.7, "lower_mark_eV": -3.5, "upper_mark_eV": -0.2}, "Sc 3d": {"electrons_per_atom": 1.5, "centre_eV": null, "lower_mark_eV": null, "upper_mark_eV": -0.9}, "Se 4p": {"electrons_per_atom": 4.9, "centre_eV": -1.24, "lower_mark_eV": -2.3, "upper_mark_eV": -0.4}}, "shares_within_0.3_eV_of_the_valence_band_top_percent": {"Se 4p": 90, "La 4f": 4, "La 5d": 2, "the rest": 4}, "shares_within_0.3_eV_of_the_conduction_band_bottom_percent": {"La 5d": 39, "Sc 3d": 30, "Se 4p": 6, "La 4f": 2, "the rest": 24}, "shares_of_the_highest_filled_state_percent": {"Se 4p": 92, "La 4f": 6, "the rest": 2}, "shares_of_the_lowest_empty_state_percent": {"La 5d": 42, "Sc 3d": 26, "Se 4p": 4, "the rest": 28}}, "structure": {"cell": {"a": 7.469, "b": 12.929, "c": 8.66, "beta": 106.73}, "sites": [["Cs", "2a", 0, 0, 0], ["Cs", "4g", 0, 0.3279, 0], ["La", "4h", 0, 0.1663, 0.5], ["Sc", "2d", 0, 0.5, 0.5], ["Se", "4i", 0.2533, 0, 0.6897], ["Se", "8j", 0.2173, 0.3451, 0.6869]], "relaxed_in": "r²SCAN+rVV10", "starting_structure": "a calculated one from the Alexandria database"}, "ground_state": {"method": "r²SCAN+rVV10", "program": "our DFT code", "energy_above_hull_meV_per_atom": 23, "magnetic_order": "none"}, "notes_on_the_results": {"notes": ["Part of La 5d lies far down, among the s bands, which pull its lower mark down to −10.9 eV, and can pull its centre too, which comes out at −2.44 eV, so neither is given as a value.", "Part of Sc 3d lies far down, among the s bands, which pull its lower mark down to −6.6 eV, and can pull its centre too, which comes out at −1.48 eV, so neither is given as a value.", "The highest energy at which Cs 5p holds most of the states is −7.83 eV, and the next band begins 5.00 eV above that."]}, "run_times": {"this_property": ["Our DFT code, r²SCAN+rVV10 single point with density of states (12 atoms, 48 k-points, 567-point k-mesh for the density of states): 48 s on 16 vCPUs (Intel Xeon)."]}}